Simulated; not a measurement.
{"formula": "CrGeSe3", "space_group": "P2_1/m", "property": "electric field gradients and quadrupole couplings", "method": {"name": "r²SCAN+rVV10", "program": "dft", "known_error": "In our tests on 74 crystals, none a known magnet or with a U, 83 quadrupole couplings lay typically 10% from the measured ones, but small ones can be far off, and in four salts with nearly degenerate d orbitals Fe's Mössbauer splittings were mostly 1.6 to 3 times too large."}, "notes": ["The gradients are for atoms at rest. Vzz is the tensor's principal value of largest size. A coupling is the size of eQVzz/h, for the isotope's tabulated quadrupole moment Q (Stone, IAEA, INDC(NDS)-0833, 2021). A site's number counts its element's sites in the structure's order.", "The gradients are those of the magnetic state, whose order, uneven filling of the orbitals or slight distortion can give a site a gradient or an asymmetry that the structure's symmetry forbids. Where it makes a site's atoms differ, the largest is given. An NQR line leaves out the hyperfine field of that order, which would split it.", "The remaining notes are on the crystal's structure and ground state.", "A non-collinear magnetic order, of which none was calculated, may be lower.", "r²SCAN+rVV10 can choose the wrong magnetic order, or give one to a crystal that really has none."], "caution": "The crystal's structure or ground state is in some doubt; see the notes after the results.", "structure": {"cell": {"a": 6.459, "b": 3.677, "c": 9.158, "beta": 88.84}, "sites": [["Cr", "2e", 0.0762, 0.25, 0.3354], ["Ge", "2e", 0.4308, 0.25, 0.7025], ["Se", "2e", 0.0797, 0.25, 0.8146], ["Se", "2e", 0.3914, 0.25, 0.166], ["Se", "2e", 0.7608, 0.25, 0.5105]], "relaxed_in": "r²SCAN+rVV10", "starting_structure": "a calculated one from the Alexandria database"}, "values": {"sites": {"Cr": {"Vzz_1e21_V_per_m2": 1.46, "asymmetry": 0.16, "Vzz_axis": "at 77° to its shortest bond (to Se)", "isotope": "53Cr", "quadrupole_coupling_size_MHz": 5.31, "highest_NQR_line_MHz": 2.66}, "Ge": {"Vzz_1e21_V_per_m2": -2.29, "asymmetry": 0.58, "isotope": "73Ge", "quadrupole_coupling_size_MHz": 10.9, "highest_NQR_line_MHz": 1.76}, "Se1": {"Vzz_1e21_V_per_m2": 23.2, "asymmetry": 0.3}, "Se2": {"Vzz_1e21_V_per_m2": -17.7, "asymmetry": 0.36}, "Se3": {"Vzz_1e21_V_per_m2": 10.1, "asymmetry": 0.38}}}, "ground_state": {"method": "r²SCAN+rVV10", "program": "dft", "energy_above_hull_meV_per_atom": 47, "magnetic_order": "antiferromagnetic"}, "notes_on_the_results": {"notes": ["By Löwdin's projections, Cr's d orbitals hold 4.77 electrons, and dxy + dx²−y² − (dxz + dyz)/2 − dz² is +0.03, with z along the axis of Vzz. These counts move charge from anions to cations, so they compare only between sites with like neighbours, and to about 0.03 electron. A positive imbalance makes Vzz more positive, but uneven p orbitals, which aren't counted, often outweigh it.", "The remaining notes are on the crystal's structure and ground state.", "The crystal lies 47 meV per atom above another structure of this formula, one built by analogy with a form of CrGeTe₃, in space group R-3.", "Against the structure on which the magnetic orders were first compared, the lowest one's relaxation strains the crystal by up to 1.7% and shifts atoms by up to 0.09 Å.", "Calculated moments can open a gap as narrow as this crystal's in one that is really a metal, as r²SCAN's do in TaSe₂, though a real gap may also be wider."]}, "run_times": {"this_property": ["r²SCAN+rVV10 single point with electric field gradients, 2 runs (20 atoms, spin-polarised): 57 s (200 k-points) and 99 s (432 k-points) on 16 vCPUs (AMD EPYC).", "r²SCAN+rVV10 single point (20 atoms, 200 k-points, spin-polarised): 79 s on 16 vCPUs (AMD EPYC).", "Together these used 63 vCPU-minutes."]}}